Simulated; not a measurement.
{"formula": "Ce(CO3)2", "space_group": "I-42d", "property": "spin–orbit splittings at the band edges", "method": {"name": "r²SCAN with spin–orbit coupling", "program": "dft", "known_error": "In our tests on 11 semiconductors with no atom heavier than tellurium, r²SCAN's split-off energies were typically 5% under the measured ones (in Carrier and Wei, arXiv:cond-mat/0403409), while its gaps are usually too narrow, and its spin splittings have had only one test against measurement (Sakano et al., arXiv:1205.3005)."}, "notes": ["The bands, and so the gap, were made self-consistent with spin–orbit coupling, with no atom moved.", "Coordinates of k are in the reciprocal axes of the conventional cell.", "The remaining notes are on the crystal's structure and ground state.", "The gap in r²SCAN is typically 20 to 30% too narrow, by our tests."], "values": {"r²SCAN_gap_without_the_coupling_eV": 1.39, "r²SCAN_gap_with_the_coupling_eV": 1.24, "valence_top_at": "near k = (0.97, 0, 0.01)", "conduction_bottom_at": "near k = (0.38, 0.02, 0.01)", "valence_spin_splitting_meV": 1, "conduction_spin_splitting_meV": 83}, "structure": {"cell": {"a": 7.997, "c": 6.542}, "sites": [["Ce", "4a", 0, 0, 0], ["C", "8d", 0.317, 0.25, 0.125], ["O", "8d", 0.1554, 0.25, 0.125], ["O", "16e", 0.1051, 0.1378, 0.7238]], "relaxed_in": "r²SCAN", "starting_structure": "a calculated one from the Alexandria database"}, "ground_state": {"method": "r²SCAN", "program": "dft", "energy_above_hull_meV_per_atom": 0, "magnetic_order": "none"}, "notes_on_the_results": {"notes": ["Without the coupling, neither edge is a threefold level that lies clear of the other bands, so no split-off energy is given.", "Spins at the valence edge: the band's two branches lie within 1 meV of each other. At the zone-boundary point k = (1, 0, 0) the level is fourfold, or nearly, so no one linear coefficient describes it.", "Spins at the conduction edge: the next level's spin isn't opposed to the edge's. The edge and the nearest level with an opposed spin lie 83 meV apart. The edge is a valley away from the k-points at which time reversal makes them meet, so it has no linear coefficient."]}, "run_times": {"this_property": ["r²SCAN+SOC single point with band energies (18 atoms, 45 k-points, with a search for the band edges over many further k-points): 25 s on 16 vCPUs (AMD EPYC)."]}}